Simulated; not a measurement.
{"formula": "BaNd2NiO5", "space_group": "Immm", "property": "magnetic ground state among collinear orders", "method": {"name": "r²SCAN+U (U = 2.4 eV on Ni)", "program": "our DFT code", "known_error": "On oxides and halides with a U in our tests, it told rightly whether a magnet has a net moment or is an antiferromagnet in 158 of 184, missed measured ordered moments by 0.3 μB on average, and gave an order to 10 of 11 that really have none."}, "notes": ["The moments are spins alone, and a site's is that within a sphere whose radius is about 0.4 of its atom's shortest bond.", "A label such as O2 counts that element's sites, in the structure's order.", "Nd is calculated as trivalent, with its 4f electrons held in the core, so their moment and levels are left out. Its PAW file is pslibrary's, regenerated with an added f projector that was set by agreement with VASP.", "In our tests on oxides of divalent Mn or Ni, the gap in r²SCAN with a U was mostly too narrow, by up to 1.8 eV."], "caution": "Some of these results are doubtful; see the notes after them.", "values": {"magnetic_order_without_4f_moments": "antiferromagnetic", "kind_of_order_is_decided_in_this_method": true, "net_moment_without_4f_moments_μB_per_formula_unit": 0.0, "site_moments_without_4f_moments_μB": {"Ni": [1.62, -1.62], "O2": [0.05, -0.05]}, "list_of_orders": [{"order": "the ground state's order (spins opposed in all of the Ni–Ni pairs at 3.84 Å, all at 5.94 Å and half at 6.85 Å)", "energy_meV_per_magnetic_atom": -52}, {"order": "spins opposed in all of the Ni–Ni pairs at 3.84 Å, none at 5.94 Å and half at 6.85 Å", "energy_meV_per_magnetic_atom": -52}, {"order": "spins opposed in none of the Ni–Ni pairs at 3.84 Å, none at 5.94 Å and all at 6.85 Å", "energy_meV_per_magnetic_atom": -0.4}, {"order": "spins opposed in none of the Ni–Ni pairs at 3.84 Å, all at 5.94 Å and half at 6.85 Å", "energy_meV_per_magnetic_atom": -0.4}, {"order": "parallel spins", "energy_meV_per_magnetic_atom": 0}]}, "structure": {"cell": {"a": 3.838, "b": 5.943, "c": 11.74}, "sites": [["Ba", "2a", 0, 0, 0], ["Nd", "4j", 0.5, 0, 0.2975], ["Ni", "2c", 0.5, 0.5, 0], ["O", "2d", 0.5, 0, 0.5], ["O", "8l", 0, 0.2415, 0.3558]], "relaxed_in": "r²SCAN+U (U = 2.4 eV on Ni)", "starting_structure": "a measured one from the Crystallography Open Database"}, "ground_state": {"method": "r²SCAN+U", "program": "our DFT code", "energy_above_hull_meV_per_atom": 0}, "notes_on_the_results": {"notes": ["By their coarse meshes of k-points, the list's energies can be several meV off.", "Spins are opposed in all of the Ni–Ni pairs at 3.84 Å. The spins form alternating (110) layers, 3.2 Å apart. The pairs that O bridges at over 140° are Ni–O–Ni at 3.84 Å (180°), all opposed.", "This is the lowest state found from six collinear starts. The list's distances and energies, per Ni, are from rougher runs with fewer k-points, on the structure relaxed from parallel spins. With the full k-points, and relaxed only where that promised a gain, this state lies 52 meV per Ni below parallel spins. The list leaves out the state without moments, which lies at +1779."]}}